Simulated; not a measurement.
{"formula": "CsH3P2O7·H2O", "space_group": "P-1", "property": "relaxed structure and formation energy", "method": {"name": "r²SCAN", "program": "dft", "known_error": "On oxides and halides in our tests, it missed measured formation enthalpies by 0.07 eV per atom and volumes by 1% on average. Its competing phases and elements may have used one too. Put on one zero, their energies agreed within 0.13 meV per atom in nine of ten, but about one magnetic run in fifty ended in another state."}, "notes": ["The hull is built from a list of measured and predicted phases of these elements, in the same method. Most of those were relaxed by a learned potential and then loosely by DFT, which in a few left the potential's cell as it was.", "The formation energy leaves out zero-point energy, which matters with so much hydrogen.", "A label such as H1 counts that element's sites, in the structure's order.", "The formation energy is relative to bcc Cs, H₂ molecules, black P (measured enthalpies usually start from red P or else from white P, which lies higher) and O₂ molecules.", "The gap in r²SCAN is typically 20 to 30% too narrow, by our tests."], "structure": {"cell": {"a": 6.827, "b": 7.823, "c": 8.179, "alpha": 74.84, "beta": 69.09, "gamma": 88.64}, "sites": [["Cs", "2i", 0.1366, 0.3173, 0.1563], ["H", "2i", 0.1793, 0.7867, 0.1537], ["H", "2i", 0.2547, 0.0418, 0.5257], ["H", "2i", 0.2692, 0.5681, 0.4688], ["H", "2i", 0.3914, 0.7678, 0.8199], ["H", "2i", 0.4484, 0.6305, 0.7143], ["P", "2i", 0.2123, 0.2485, 0.6685], ["P", "2i", 0.3832, 0.8437, 0.2922], ["O", "2i", 0.024, 0.2974, 0.8067], ["O", "2i", 0.1657, 0.0627, 0.6469], ["O", "2i", 0.2404, 0.7002, 0.4613], ["O", "2i", 0.3086, 0.3813, 0.4857], ["O", "2i", 0.3274, 0.8459, 0.1247], ["O", "2i", 0.3531, 0.6464, 0.8294], ["O", "2i", 0.379, 0.0184, 0.3338], ["O", "2i", 0.3847, 0.2204, 0.7665]], "relaxed_in": "r²SCAN", "before_relaxation": {"source": "a calculated one from the Materials Project", "space_group": "P-1", "cell": {"a": 6.992, "b": 8.008, "c": 8.184, "alpha": 76.17, "beta": 69.49, "gamma": 86.99}, "sites": [["Cs", "2i", 0.1042, 0.2955, 0.1658], ["H", "2i", 0.1853, 0.7713, 0.1543], ["H", "2i", 0.2446, 0.0367, 0.5183], ["H", "2i", 0.2796, 0.5493, 0.4668], ["H", "2i", 0.4106, 0.6813, 0.877], ["H", "2i", 0.4166, 0.6277, 0.7071], ["P", "2i", 0.2054, 0.2433, 0.6684], ["P", "2i", 0.3842, 0.8263, 0.2958], ["O", "2i", 0.0202, 0.2952, 0.8079], ["O", "2i", 0.1633, 0.0624, 0.6426], ["O", "2i", 0.2637, 0.684, 0.4632], ["O", "2i", 0.2954, 0.3701, 0.4877], ["O", "2i", 0.3379, 0.8092, 0.1265], ["O", "2i", 0.3404, 0.6067, 0.836], ["O", "2i", 0.3476, 0.0003, 0.3375], ["O", "2i", 0.377, 0.2145, 0.7663]]}}, "values": {"formation_energy_eV_per_atom": -1.785, "energy_above_hull_meV_per_atom": 20, "cohesive_energy_eV_per_atom": 4.4, "band_gap_eV": 6.39, "gap_is_direct": false, "least_direct_gap_eV": 6.42, "density_g_per_cm3": 2.77, "volume_Å3_per_atom": 12.27, "magnetic_order": "none", "dimensions_of_bonding": 3, "is_polar": false, "nearest_neighbours_Å": {"H–O": 0.97, "P–O": 1.49, "Cs–O": 3.12}, "neighbours": {"Cs": "10 O at 3.12 to 3.55 Å [2 more O at 3.92 to 3.95 Å]", "H1 and H3": "1 O at 1.04 Å, facing 1 O at 1.44 to 1.46 Å (O–H···O 178 to 179°)", "H2": "1 O at 1.01 Å, facing 1 O at 1.55 Å (O–H···O 175°)", "H4": "1 O at 0.97 Å, facing 1 O at 2.11 Å (O–H···O 143°)", "H5": "1 O at 0.97 Å, facing 1 O at 1.89 Å (O–H···O 164°)", "P1 and P2": "4 O at 1.49 to 1.63 Å", "O1": "1 H at 1.44 Å (bonded to another atom), 1 P at 1.50 Å and 2 Cs at 3.23 and 3.25 Å", "O2 and O3": "1 H at 1.01 to 1.04 Å, 1 P at 1.55 to 1.56 Å and 1 Cs at 3.24 to 3.33 Å", "O4": "1 H at 1.46 Å (bonded to another atom), 1 P at 1.50 Å and 1 Cs at 3.45 Å", "O5": "1 H at 1.04 Å and 1 P at 1.54 Å", "O6": "2 H at 0.97 Å (102° apart) and 3 Cs (1 at 3.12, 1 at 3.31 and 1 at 3.55 Å)", "O7": "1 P at 1.49 Å and 1 Cs at 3.17 Å", "O8": "2 P at 1.59 and 1.63 Å (132° apart) and 1 Cs at 3.31 Å"}, "lowest_mixture_of_other_formulas": [{"formula": "H3PO4", "space_group": "P2_1/c", "share_of_atoms": 0.5, "formation_energy_eV_per_atom": -1.61, "structure_is_from": "the Materials Project"}, {"formula": "CsH2PO4", "space_group": "P2_1", "share_of_atoms": 0.5, "formation_energy_eV_per_atom": -1.963, "structure_is_from": "the Materials Project"}], "energy_above_that_mixture_meV_per_atom": 2}, "measured": ["Measured: volume 12.22 Å³/atom (diffraction)."], "notes_on_the_results": {"notes": ["DFT reaches this structure both by itself and after a learned potential has taken the relaxation's first steps. No distortion of lower symmetry was looked for, except any that an order of spins or orbitals brings, so the crystal may be unstable against one.", "Through its 4 O, each P shares a corner with 1 P (P–O–P 132°). That count leaves out Cs.", "The crystal lies 20 meV per atom above another structure of this formula, one from the Materials Project in space group P2_1/c. That structure has a formation energy of −1.805 eV per atom and 12.5 Å³ per atom, and is listed with 64 atoms in its primitive cell. On its own mesh of k-points, that structure's gap is 6.3 eV in r²SCAN.", "No moments survive from a start with parallel spins.", "The band gap is indirect, from a point near k = (0.1, 0.52, 0.45) to Γ. The least direct gap lies at Γ. Here k is in the reciprocal axes of the conventional cell."]}, "run_times": {"relaxation_and_ground_state": ["The learned potential PET-MAD, first guess at the structure, which DFT may not use (32 atoms): 17 s on 4 vCPUs (AMD EPYC).", "r²SCAN single point, 3 runs (32 atoms): from 11 s (36 k-points, spin-polarised) to 15 s (120 k-points) on 16 vCPUs (AMD EPYC), summing to 38 s.", "r²SCAN relaxation, 2 runs (32 atoms): 20 s (18 k-points, 12 steps) and 22 s (36 k-points, 8 steps) on 16 vCPUs (AMD EPYC).", "r²SCAN single point with band energies, 2 runs (32 atoms, 36 k-points): 8 s (bands at 22 k-points) and 15 s (bands at 77 k-points) on 16 vCPUs (AMD EPYC).", "Together these used 29 vCPU-minutes."]}}